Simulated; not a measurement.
{"formula": "ZrSnS3", "space_group": "Pnma", "property": "the electronic and static permittivities, Born charges and optical vibrations at Γ", "method": {"name": "the dielectric response, starting from the crystal as relaxed in r²SCAN", "program": "our DFT code", "run_in": "r²SCAN", "as_run": ["Our DFT code calculated the response to a field and the vibrations at Γ by perturbation theory in r²SCAN, for the relaxed crystal. The k-mesh may be coarse for the vibrations. It wasn't refined further, since a small error in their forces would change the static permittivity by under 4%."], "by_quantity": ["birefringence: r²SCAN, of the electrons alone, at long wavelengths; in size", "refractive index: r²SCAN, of the electrons alone, at long wavelengths"], "in_general": "Perturbation theory gives the electronic permittivity and, except in most magnets, the Born charges. Where it can't take the ground state's functional, another stands in. Harmonic vibrations give the ions' part. Against measurements, r²SCAN's electronic permittivity was typically 5% off (HSE06's 2%), at worst 31% high or 66% low, and the top frequency 3%. Across 120 crystals, r²SCAN's static permittivity was typically 4% off below 20, and 21% above. Our DFT code gives the electrons' response and force constants. A repeat uses VASP. Our own scripts take slopes where runs give only forces or Berry phases, impose symmetry and sum rules, find the modes, and apply Gonze and Lee's formulas.", "caveats": ["In our tests r²SCAN's ε∞ was 7% above measurement in GaAs, but 29% in Cu₂O, whose band edge has d states."]}, "notes": ["Our DFT code calculated the response to a field and the vibrations at Γ by perturbation theory in r²SCAN, for the relaxed crystal. The k-mesh may be coarse for the vibrations. It wasn't refined further, since a small error in their forces would change the static permittivity by under 4%."], "caution": "Some of these results are doubtful; see the notes after them.", "values": {"electronic_permittivity": 7.82, "static_permittivity": 21.6, "refractive_index": 2.796, "birefringence": 0.321, "lowest_optical_vibration_at_Γ_in_cm⁻¹": 29, "highest_vibration_at_Γ_without_the_longitudinal_shift_in_cm⁻¹": 332, "highest_vibration_at_Γ_with_the_longitudinal_shift_in_cm⁻¹": 334}, "structure": {"cell": {"a": 9.466, "b": 3.742, "c": 14.101}, "sites": [["Zr", "4c", 0.1584, 0.25, 0.0491], ["Sn", "4c", 0.0541, 0.25, 0.6692], ["S", "4c", 0.0128, 0.25, 0.8941], ["S", "4c", 0.1753, 0.25, 0.4955], ["S", "4c", 0.2674, 0.25, 0.2144]], "relaxed_in": "r²SCAN", "starting_structure": "a measured one from the Crystallography Open Database"}, "notes_on_the_results": {"notes": ["Electronic permittivity ε∞, with the ions held: 7.55 along a, 8.85 along b and 7.05 along c, with a mean of 7.82. Well below the gap and above the vibrations, the mean gives a refractive index of 2.796, and the birefringence is 0.321. In r²SCAN, whose gaps are usually too narrow, the least direct gap is only 1.26 eV, so the index and the figures that follow from it may be too large. In our tests r²SCAN's ε∞ was 7% above measurement in GaAs, but 29% in Cu₂O, whose band edge has d states.", "Born charges in e, as means over directions: Zr +4.85 (principal values +2.31, +5.38 and +6.86), Sn +2.65 (principal values +2.00, +2.87 and +3.10), S1 −2.81 (principal values −3.32, −3.01 and −2.11), S2 −2.54 (principal values −3.78, −2.31 and −1.55), S3 −2.14 (principal values −2.63, −2.53 and −1.28).", "Static permittivity, with the ions free and the cell held: 14.9 along a, 32.1 along b and 17.9 along c, with a mean of 21.6. Of the 13.8 that the ions add to the mean, 6.88 comes from the vibration at 165 cm⁻¹ (kinetic energy 69% S and 27% Zr), 2.02 from that at 49 cm⁻¹ (47% Sn, 28% Zr and 25% S) and 1.34 from that at 248 cm⁻¹ (73% S and 18% Zr). The lowest vibration that adds 0.1 or more is at 31 cm⁻¹ (41% Sn, 31% Zr and 28% S), and adds 0.26. The polar vibrations' mean frequency, weighted by what each adds and taken over inverse squares, is 86 cm⁻¹.", "Optical vibrations at Γ, without the longitudinal shift, run from 29 to 332 cm⁻¹, and number 57. The lowest one's kinetic energy is 40% Sn, 31% Zr and 29% S, and the highest one's 66% S and 31% Zr. With the field that a long polar wave brings, the highest frequency in any direction is 334 cm⁻¹."], "on_the_method": {"caveats": ["In r²SCAN, whose gaps are usually too narrow, the least direct gap is only 1.26 eV, so the index and the figures that follow from it may be too large."]}}, "run_times": {"this_calculation": ["Our DFT code, r²SCAN DFPT Γ-point phonons, permittivity and Born charges with their ground state (20 atoms, 60 k-points, further k-points of its own for the field's response): 92 s on 16 vCPUs (AMD EPYC)."]}}